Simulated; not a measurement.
{"formula": "Tl9GdTe6", "space_group": "I4/m", "property": "electric field gradients and quadrupole couplings", "method": {"name": "r²SCAN+rVV10", "program": "dft", "known_error": "In our tests on 74 crystals, none a known magnet or with a U, 83 quadrupole couplings lay typically 10% from the measured ones, but small ones can be far off, and in four salts with nearly degenerate d orbitals Fe's Mössbauer splittings were mostly 1.6 to 3 times too large."}, "notes": ["The gradients are for atoms at rest. Vzz is the tensor's principal value of largest size. A coupling is the size of eQVzz/h, for the isotope's tabulated quadrupole moment Q (Stone, IAEA, INDC(NDS)-0833, 2021). A site's number counts its element's sites in the structure's order.", "Spin–orbit coupling is left out, which can move the gradients at and beside Tl, Gd and Te. In our tests it moved some heavy elements' by next to nothing, and Bi's in Bi₂Se₃ by over half.", "The gradient at Gd is less sure than the known error says: in our tests on three metals, Gd's was 0.4 to 1.6 times the measured one.", "We haven't compared a gradient at Tl1 and Tl2 with measurement, so the known error doesn't cover it.", "The gradients are those of the magnetic state, whose order, uneven filling of the orbitals or slight distortion can give a site a gradient or an asymmetry that the structure's symmetry forbids. Where it makes a site's atoms differ, the largest is given. An NQR line leaves out the hyperfine field of that order, which would split it.", "The remaining notes are on the crystal's structure and ground state.", "Without spin–orbit coupling, a narrow gap in r²SCAN+rVV10 of a compound of Sb, Te, Hg or Tl can be too wide as well as too narrow.", "With spin–orbit coupling a gap in r²SCAN+rVV10 is usually too narrow, so it needn't be nearer the real one than the gap without.", "r²SCAN+rVV10 can choose the wrong magnetic order, or give one to a crystal that really has none."], "caution": "Some of these results are doubtful; see the notes after them.", "values": {"sites": {"Tl1": {"Vzz_1e21_V_per_m2": -1.74, "asymmetry": 0.0}, "Tl2": {"Vzz_1e21_V_per_m2": -12.6, "asymmetry": 0.54}, "Gd": {"Vzz_1e21_V_per_m2": -6.09, "asymmetry": 0.0, "Vzz_axis": "along c (towards a neighbouring Te)", "isotope": "155Gd", "quadrupole_coupling_size_MHz": 187, "highest_NQR_line_MHz": 93.5}, "Te1": {"Vzz_1e21_V_per_m2": -5.85, "asymmetry": 0.0}, "Te2": {"Vzz_1e21_V_per_m2": -6.79, "asymmetry": 0.88}}}, "structure": {"cell": {"a": 8.886, "c": 13.161}, "sites": [["Tl", "2a", 0, 0, 0], ["Tl", "16i", 0.1392, 0.3456, 0.1602], ["Gd", "2b", 0, 0, 0.5], ["Te", "4e", 0, 0, 0.264], ["Te", "8h", 0.1762, 0.6502, 0]], "relaxed_in": "r²SCAN+rVV10", "starting_structure": "a calculated one from the Materials Project"}, "ground_state": {"method": "r²SCAN+rVV10", "program": "dft", "energy_above_hull_meV_per_atom": 0, "magnetic_order": "ferromagnetic", "kind_of_order_is_decided_in_this_method": false}, "notes_on_the_results": {"notes": ["Where the asymmetry is near 1, Vzz's sign and axis say little.", "The remaining notes are on the crystal's structure and ground state.", "The magnetic order is undecided, since the lowest states are too close to rank with confidence. The spins lie 8.9 Å or more apart and hardly couple, so they would be paramagnetic at all but the lowest temperatures."]}, "run_times": {"this_property": ["r²SCAN+rVV10 single point with electric field gradients (16 atoms, 128 k-points, spin-polarised): 88 s on 16 vCPUs (AMD EPYC)."]}}